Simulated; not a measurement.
{"formula": "Sr4TaVO8", "space_group": "Cmmm", "property": "band gap", "method": {"name": "HSE06, without phonons or spin–orbit coupling, but for the values that name the coupling", "program": "dft", "known_error": "In our tests on seven magnetic oxides of Ti or V, HSE06's gap was 0.9 to 2.2 eV wider than the measured one."}, "notes": ["Whether the gap is direct is judged in the zone of the magnetic cell, which is twice as large as the crystal's primitive cell and folds its bands.", "Excitations within a partly filled d shell can absorb light far below this gap.", "That is with the moments along c, and is only an estimate, since a magnet's band edges may be other states in the two methods.", "The remaining notes are on the crystal's structure and ground state.", "r²SCAN+U can choose the wrong magnetic order, or give one to a crystal that really has none."], "values": {"band_gap_eV": 2.67, "gap_type": "indirect", "least_direct_gap_eV": 2.77, "band_gap_with_spin_orbit_eV": 2.67, "sizes_of_the_largest_moments_within_atomic_spheres_μB": {"V": 1.49}}, "structure": {"cell": {"a": 5.613, "b": 12.602, "c": 5.574}, "sites": [["Sr", "4i", 0, 0.3561, 0], ["Sr", "4j", 0, 0.1475, 0.5], ["Ta", "2a", 0, 0, 0], ["V", "2c", 0.5, 0, 0.5], ["O", "4i", 0, 0.1603, 0], ["O", "4j", 0, 0.34, 0.5], ["O", "8o", 0.2475, 0, 0.2474]], "relaxed_in": "r²SCAN+U (U = 1 eV on V)", "starting_structure": "a guess, made by putting other elements into another crystal's structure, and relaxing or resizing it with learned potentials"}, "ground_state": {"method": "r²SCAN+U", "program": "dft", "energy_above_hull_meV_per_atom": 0, "band_gap_eV": 1.27, "band_gap_with_spin_orbit_eV": 1.27, "magnetic_order": "antiferromagnetic"}, "notes_on_the_results": {"notes": ["Spin–orbit coupling doesn't change the gap in r²SCAN+U on this structure, and so is taken not to change HSE06's."]}, "run_times": {"this_property": ["HSE06 single point with band energies (28 atoms, 18 k-points, bands at 6 k-points, spin-polarised): 2.3 min on 16 vCPUs (AMD EPYC)."]}}